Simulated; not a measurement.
{"reaction": "IrCl(CO)2 + SiH4 → IrH(CO)2 + SiH3Cl", "what": "Exchange of Cl in dicarbonylchloroiridium with SiH4, giving the hydride and SiH3–Cl, in the gas", "ligands": {"CO": "carbonyl"}, "about": "Each species is calculated as one uncharged molecule in vacuum, in its lowest form found, whatever its form in a real solid, liquid or vapour. Molecules are chosen to fill series, and some have never been made.", "series": ["Exchange of Cl in IrCl(CO)2 with a co-reactant, in the gas"], "method": {"program": "The DFT code, in Gaussian basis sets, with all electrons and scalar relativity (X2C).", "structures": "Shapes, conformers and spins were searched with the learned potential OrbMol-v2. The lowest few of each spin were then relaxed in PBE0-D3(BJ), which also gave the harmonic vibrations. That used x2c-TZVPPall on C and H, and the energies' basis on other atoms.", "energies": "Single points on those structures, each with a search for lower electronic states, in x2c-TZVPPall (quadruple zeta from K on) with added diffuse functions, and with no counterpoise correction. Open shells are unrestricted, and so is a singlet where that lowers it. Each species has the spin that is lowest in ωB97M-V, which is the main method. ωB97M(2) is a double hybrid. Its second-order term can fail badly for a partly filled d shell, above all in the first row.", "CCSD(T)": "On restricted Hartree–Fock orbitals, in x2c-TZVPPall, plus MP2's change on going to x2c-QZVPPall with added diffuse functions. Hf to Hg instead have cc-pwCVTZ-PP and cc-pwCVQZ-PP, with core potentials. The valence is correlated, with any shells just under it, and the rest is frozen. It isn't extrapolated to a complete basis.", "thermal_terms": "An ideal gas at 1 bar, of rigid rotors with PBE0-D3(BJ)'s unscaled harmonic vibrations. The entropy of modes under about 100 cm⁻¹ is damped by Grimme's formula. Only one conformer counts, so entropies and free energies of floppy molecules are rough. All the methods share these terms, and the spin–orbit shift.", "charges_and_bond_orders": "Intrinsic charges and spin populations come from the DFT code's own form of intrinsic atomic orbitals, and bond orders are Wiberg–Mayer indices in similar orbitals.", "spin_orbit_coupling": "Its shift is that of self-consistent two-component PBE0, in a triple-zeta basis with spin–orbit core potentials on heavy atoms. A light degenerate radical has its first-order lowering instead, and a free F, Cl or Br atom has its hydride's shift plus that lowering (an atom's from the DFT code's built-in PBE atom)."}, "check_against_measurements": "This reaction counts as unchecked, as the check had too few cases like it. On 30 measured exchange enthalpies (nearly all the mean, per ligand, of replacing all of a centre's halides, methyls or hydrides with HF or water), ωB97M-V is off by a mean of 5 kJ/mol (11%), and passes the marks that were set beforehand.", "check_of_the_search": "Of 139 random reactions that were searched again, with 2.5 times the effort and other random starts, 0 of 263 species and 2 of 32 saddles came out over 4 kJ/mol lower. The largest fall in a barrier was 41 kJ/mol (13%). The reaction enthalpies moved by a mean of 0.1 kJ/mol (0.04%). That leaves out 1 whose repeat hadn't ended.", "products_less_reactants": {"enthalpy_at_298_K_kJ_per_mol": {"ωB97M-V": 27.2, "PBE0-D3(BJ)": 32.3, "r²SCAN-D4": 37.0, "ωB97M(2)": 38.6, "CCSD(T)": 30.2}, "agreement": "The 5 values agree on its sign. They span 11 kJ/mol, or 42% of ωB97M-V's.", "its_parts_kJ_per_mol": {"ωB97M-V electronic energy": 27.9, "spin–orbit shift": -1.2, "PBE0-D3(BJ) zero-point energy": 1.9, "heating to 298 K": -1.4}, "PBE0-D3(BJ)_entropy_at_298_K_J_per_mol_K": 23, "ωB97M-V_Gibbs_energy_at_1_bar_kJ_per_mol": {"298 K": 20, "500 K": 15, "700 K": 9}, "D3(BJ)_dispersion's_part_of_PBE0's_value_kJ_per_mol": 1.4}, "barrier": {"path": "One step, in the reactant's spin, in which one molecule of silane passes a hydrogen to the centre and takes the ligand, through a four-membered ring. No other mechanism was searched, and one may be faster. Oxidative addition followed by reductive elimination, a common path on a centre with d electrons to spare, wasn't searched.", "no_result": "In 48 tries the learned potential OrbMol-v2 found no saddle point that joins these reactants and products. That doesn't show that there is none."}, "species": [{"species": "IrCl(CO)2", "name": "dicarbonylchloroiridium", "formula": "C2ClIrO2", "spin": "singlet", "spins_tried": ["singlet", "triplet"], "starts_relaxed": {"by the learned potential": 22, "by DFT, until clearly higher": 10}, "in_PBE0-D3(BJ)": {"bonds_to_the_centre": [{"ligand": "Cl", "count": 1, "distances_Å": {"Ir–Cl": 2.21}, "bond_order": 0.61, "relaxed_force_constant_N_per_m": 282, "ligand's_intrinsic_charge_e": -0.46}, {"ligand": "CO", "count": 2, "distances_Å": {"Ir–C": 1.811}, "bond_order": 1.22, "relaxed_force_constant_N_per_m": 369, "ligand's_intrinsic_charge_e": 0.0}], "angles_degrees": {"C–Ir–C": [83], "C–Ir–Cl": [138]}, "centre's_charge_e": {"intrinsic": 0.45, "Bader": 0.64}, "dipole_moment_D": 0.87, "highest_filled_level_eV": -7.91, "orbital_gap_eV": 4.7, "zero_point_energy_kJ_per_mol": 49.3, "entropy_at_298_K_J_per_mol_K": 354, "strongest_harmonic_infrared_bands_[cm⁻¹,km/mol]": [[398, 46], [584, 34], [685, 12], [2108, 1020], [2178, 627]], "atoms_Å": "Ir 0.000 0.000 0.000; Cl 0.476 1.300 -1.723; C 0.823 -0.638 1.482; O 1.398 -1.006 2.397; C -1.405 -0.955 0.631; O -2.326 -1.535 0.974"}}, {"species": "SiH4", "name": "silane", "formula": "H4Si", "smiles": "[SiH4]", "spin": "singlet"}, {"species": "IrH(CO)2", "name": "dicarbonylhydridoiridium", "formula": "C2HIrO2", "spin": "singlet", "spins_tried": ["singlet", "triplet"], "starts_relaxed": {"by the learned potential": 22, "by DFT, until clearly higher": 12}, "in_PBE0-D3(BJ)": {"bonds_to_the_centre": [{"ligand": "H", "count": 1, "distances_Å": {"Ir–H": 1.532}, "bond_order": 0.92, "relaxed_force_constant_N_per_m": 354, "ligand's_intrinsic_charge_e": 0.03}, {"ligand": "CO", "count": 2, "distances_Å": {"Ir–C": 1.883}, "bond_order": 0.99, "relaxed_force_constant_N_per_m": 315, "ligand's_intrinsic_charge_e": -0.09}], "angles_degrees": {"C–Ir–C": [151], "C–Ir–H": [86]}, "centre's_charge_e": {"intrinsic": 0.15, "Bader": 0.32}, "dipole_moment_D": 1.38, "highest_filled_level_eV": -6.93, "orbital_gap_eV": 3.9, "zero_point_energy_kJ_per_mol": 64.1, "entropy_at_298_K_J_per_mol_K": 331, "strongest_harmonic_infrared_bands_[cm⁻¹,km/mol]": [[225, 9], [449, 90], [621, 12], [2084, 2052], [2175, 106]], "atoms_Å": "Ir 0.000 0.000 0.000; H 0.226 -1.398 -0.582; C -1.836 -0.409 -0.095; O -2.920 -0.657 -0.347; C 1.637 0.451 -0.815; O 2.534 0.694 -1.476"}}, {"species": "SiH3Cl", "name": "chlorosilane", "formula": "H3ClSi", "spin": "singlet", "starts_relaxed": {"by the learned potential": 16, "by DFT, until clearly higher": 3}, "in_PBE0-D3(BJ)": {"bonds_to_the_centre": [{"ligand": "H", "count": 3, "distances_Å": {"Si–H": 1.48}, "bond_order": 0.94, "relaxed_force_constant_N_per_m": 290, "ligand's_intrinsic_charge_e": -0.12}, {"ligand": "Cl", "count": 1, "distances_Å": {"Si–Cl": 2.055}, "bond_order": 0.91, "relaxed_force_constant_N_per_m": 284, "ligand's_intrinsic_charge_e": -0.34}], "angles_degrees": {"Cl–Si–H": [108], "H–Si–H": [110]}, "centre's_charge_e": {"intrinsic": 0.7, "Bader": 2.76}, "dipole_moment_D": 1.29, "highest_filled_level_eV": -9.04, "orbital_gap_eV": 8.58, "zero_point_energy_kJ_per_mol": 68.4, "entropy_at_298_K_J_per_mol_K": 251, "strongest_harmonic_infrared_bands_[cm⁻¹,km/mol]": [[548, 68], [654, 44], [940, 341], [2242, 52], [2255, 182]], "atoms_Å": "Si 0.000 0.000 0.000; H 1.077 -0.801 -0.624; H 0.398 1.422 0.091; H -0.330 -0.532 1.341; Cl -1.676 -0.131 -1.182"}}], "run_times": ["search over shapes, conformers and spins, with the learned potential OrbMol-v2, 4 runs (5 to 6 atoms): 10 to 39 s each on 4 vCPUs (AMD EPYC).", "PBE0-D3(BJ) relaxations and vibrations, in the DFT code, 4 runs (5 to 6 atoms): 10 to 2,175 s each on 4 vCPUs (AMD EPYC).", "single points in four functionals, with PBE0's charges and bond orders, in the DFT code, 4 runs (5 to 6 atoms): 12 to 159 s each on 4 vCPUs (AMD EPYC).", "PBE0 single points without and with spin–orbit coupling, in the DFT code, 4 runs (5 to 6 atoms): 2 to 9 s each on 4 vCPUs (AMD EPYC).", "CCSD(T) in a triple-zeta basis, and MP2 in a quadruple-zeta one, in the DFT code (6 atoms): 54 s on 16 vCPUs (AMD EPYC).", "CCSD(T) in a triple-zeta basis, and MP2 in a quadruple-zeta one, in the DFT code, 2 runs (5 atoms): 5 to 6 s each on 4 vCPUs (AMD EPYC).", "CCSD(T) in a triple-zeta basis, and MP2 in a quadruple-zeta one, in the DFT code (6 atoms): 34 s on 8 vCPUs (AMD EPYC).", "search for the saddle point, with the learned potential OrbMol-v2 (11 atoms): 340 s on 4 vCPUs (AMD EPYC)."]}